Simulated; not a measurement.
{"formula": "CaSO3", "space_group": "P2_1/m", "property": "orbital make-up of the electronic states", "method": {"name": "r²SCAN, with Löwdin's projections of the states", "program": "our DFT code", "known_error": "In our tests on 61 crystals, our DFT code and VASP agreed within 0.05 eV on a centre and 1 point on a share nine times in ten, but another choice of orbitals often changes a share by 10 to 60% of itself, and typically moves a centre by 0.1 eV, or by 0.3 for an early metal's d and 0.7 for a metal's p."}, "notes": ["Our DFT code projects the states on free atoms' orbitals, made orthogonal by Löwdin's method, and our own script averages over energy, so counts and shares are approximate.", "A shell's centre is the mean energy of the middle 80% of its filled states, over all its element's atoms, and its marks are the means around their 10% and 90% points. Its count includes its share of the bonds, so a formally empty shell has one too.", "What a shell has below the lowest energy that is counted, as in the 2s bands of N, O and F, is left out, so its count can be short.", "Energies are from the valence-band top, and states are counted down to −12 eV. A shell may have gaps between its marks, so its centre is a mean and needn't be a level. Weight in a distant band can pull a mark far out, and the centre too.", "The shares of the highest filled and the lowest empty state are means over any states that are degenerate with them. Those within 0.3 eV can differ, since a flatter band nearby can outweigh that state.", "The rest of the states lies in shells that aren't named, such as most elements' outer s, or in no orbital, as between the atoms. Most metals' empty p shells aren't projected on, so their neighbours' counts and shares take in part of that weight.", "The empty d shell of Ca is projected on for the shares, and not for the counts.", "The d shell of Ca is wide enough to take in part of the neighbours' states, so its weight in the filled states can be too high.", "The remaining notes are on the crystal's structure and ground state.", "The gap in r²SCAN is typically 20 to 30% too narrow, by our tests."], "values": {"filled_shells": {"S 3p": {"electrons_per_atom": 2.1, "centre_eV": -5.49, "lower_mark_eV": -7.6, "upper_mark_eV": -0.5}, "O 2p": {"electrons_per_atom": 5.0, "centre_eV": -3.6, "lower_mark_eV": -7.3, "upper_mark_eV": -1.2}}, "shares_within_0.3_eV_of_the_valence_band_top_percent": {"O 2p": 57, "S 3p": 22, "Ca 3d": 4, "the rest": 16}, "shares_within_0.3_eV_of_the_conduction_band_bottom_percent": {"S 3p": 39, "Ca 3d": 23, "O 2p": 18, "the rest": 21}, "shares_of_the_highest_filled_state_percent": {"O 2p": 58, "S 3p": 23, "Ca 3d": 3, "the rest": 16}, "shares_of_the_lowest_empty_state_percent": {"S 3p": 37, "Ca 3d": 28, "O 2p": 14, "the rest": 21}}, "structure": {"cell": {"a": 4.257, "b": 5.115, "c": 5.99, "beta": 105.99}, "sites": [["Ca", "2e", 0.1559, 0.25, 0.2827], ["S", "2e", 0.4247, 0.25, 0.8324], ["O", "2e", 0.7983, 0.25, 0.8818], ["O", "4f", 0.3139, 0.015, 0.6705]], "relaxed_in": "r²SCAN", "starting_structure": "a calculated one from the Open Quantum Materials Database"}, "ground_state": {"method": "r²SCAN", "program": "our DFT code", "energy_above_hull_meV_per_atom": 101, "magnetic_order": "none"}, "notes_on_the_results": {"notes": ["The remaining notes are on the crystal's structure and ground state.", "Another structure of this formula, one built by analogy with a form of CaSeO₃, in space group P2_1/c, lies 17 meV per atom below the crystal."]}, "run_times": {"this_property": ["Our DFT code, r²SCAN single point with density of states, 2 runs (10 atoms, 150 k-points, 1,540-point k-mesh for the density of states): 10 to 11 s each on 16 vCPUs (AMD EPYC).", "Of these, the runs added for the analysis of the shells (methods run: r²SCAN) used 2.9 vCPU-minutes.", "Of these, the runs added for the analysis of the band edges (methods run: r²SCAN) used 2.7 vCPU-minutes.", "A calculation may also rest on runs that weren't added for it."]}}